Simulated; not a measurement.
{"formula": "PtTiO4", "space_group": "I4_1md", "property": "piezoelectric response", "method": {"name": "r²SCAN, from the Berry phases and stresses of strained cells, the Born charges and the vibrations at Γ, at 0 K", "program": "dft", "known_error": "In our tests of r²SCAN on three crystals like wurtzite, d₃₃ was 2 to 20% from the measured one, and a soft crystal's coefficients, or those whose electrons' and atoms' parts largely cancel, can be much further off."}, "notes": ["The coefficients are the independent ones of one domain, in Voigt's notation, with x along a and y in the plane of a and b. e is for a held strain, and d for a free crystal. Both change sign in the inverted crystal.", "The values leave out spin–orbit coupling."], "caution": "Some of these results are doubtful; see the notes after them.", "values": {"largest_longitudinal_e_C_per_m2": 0.49, "largest_longitudinal_d_pC_per_N": 1.3, "largest_shear_d_pC_per_N": 2.8, "size_of_hydrostatic_d_pC_per_N": 0.8, "largest_longitudinal_g_mV_m_per_N": 5.6, "largest_thickness_coupling_k2_percent": 0.2, "largest_shear_thickness_coupling_k2_percent": 0.2, "largest_clamped_film_e31f_C_per_m2": 0.48, "largest_harvesting_figure_GPa": 0.7, "e_C_per_m2": {"e15": 0.29, "e31": -0.14, "e33": -0.49}, "d_pC_per_N": {"d15": 2.8, "d31": 0.2, "d33": -1.3}, "elastic_constants_GPa": {"C11": 474, "C12": 35.9, "C13": 201, "C33": 441, "C44": 105, "C66": 25.0}}, "structure": {"cell": {"a": 6.497, "c": 6.086}, "sites": [["Pt", "4a", 0, 0, 0], ["Ti", "4a", 0, 0, 0.4932], ["O", "8b", 0, 0.3052, 0.5048], ["O", "8b", 0, 0.3063, 0.9893]], "relaxed_in": "r²SCAN", "starting_structure": "a calculated one from the Alexandria database"}, "ground_state": {"method": "r²SCAN", "program": "dft", "energy_above_hull_meV_per_atom": 18, "magnetic_order": "none"}, "notes_on_the_results": {"notes": ["The longitudinal e is largest in size along c, at −0.49 C/m². Of that, −0.04 comes from the electrons with the atoms held, and −0.45 from the atoms' shifts, to which the vibration at 277 cm⁻¹ (74% Ti, 14% Pt and 11% O, by kinetic energy) gives −0.34.", "A plate's most nearly longitudinal thickness vibration has a coupling k² of up to 0.2%, with the plate's normal along c. Along it, the static permittivity with the cell held is 26.4, and the stiffness against stretching is 441 GPa. A shear thickness vibration's k² is up to 0.2%, with the normal along any direction normal to c. Its motion is along (x, y, z) = (0.00, 0.00, 1.00) if the normal lies along x, with an e of 0.29 C/m² in size and a stiffness at zero field of 105 GPa. The static permittivity along that normal is 41.1.", "In a film that its substrate holds in the plane, the transverse coefficient e₃₁,f, which is the charge on its faces for a stretch in the plane, is up to 0.48 C/m² in size, with the film's normal along any direction 57° from c. With that normal, e₃₁,f is −0.48 C/m² for a stretch along (x, y, z) = (−0.54, 0.00, 0.84) if the normal lies between x and z, against −0.11 for one across that. Of the −0.48, +0.16 comes from the electrons with the atoms held, and −0.64 from the atoms' shifts, to which the vibration at 594 cm⁻¹ (96% O, by kinetic energy) gives −0.85. The harvesting figure e₃₁,f²/ε is up to 0.70 GPa, with the normal along (x, y, z) = (0.82, 0.00, 0.57), where e₃₁,f is 0.47 C/m² in size and the film's relative permittivity is 36.3.", "In size, the largest longitudinal d is 1.3 pC/N, along c. The largest voltage coefficient g of a plate with electrodes on its faces, which is d over the free crystal's permittivity, both along its normal, is 5.6 mV m/N, along c. The largest shear coefficient of any cut is 2.8 pC/N in size, with the field along any direction normal to c, and the shear in a plane that contains the field. The hydrostatic coefficient, which is the polarisation that an equal pressure on all sides gives, is 0.8 pC/N in size. For a field along the polar axis, in whichever sense gives the larger result, the least of the three principal strain coefficients is −0.2 pC/N. That is no further from zero than its error of 0.8 pC/N, so its sign isn't settled.", "The remaining notes are on the crystal's structure and ground state.", "In our tests on compounds of Rh, Ir, Pd, Pt or Au with oxygen or a halogen, so narrow a gap in r²SCAN was typically 45 to 65% narrower than HSE06's, which may itself be too wide."]}, "run_times": {"this_property": ["r²SCAN DFPT Γ-point phonons, permittivity and Born charges with their ground state (12 atoms, 192 k-points, further k-points of its own for the field's response): 30 s on 16 vCPUs (AMD EPYC).", "r²SCAN single point with Berry-phase polarisation, 5 runs (12 atoms, 6×6×6 k-mesh): 13 to 31 s each on 4 vCPUs (Intel Xeon), summing to 1.8 min.", "Together these used 15 vCPU-minutes."]}}